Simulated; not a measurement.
{"formula": "Ba2Sr9Ca", "space_group": "P4/mmm", "property": "Bader charges", "method": {"name": "r²SCAN, with Bader's analysis of the density", "program": "our DFT code", "known_error": "In our tests on over 100 crystals, our DFT code's and VASP's mean charges of an element differed by 0.01 e in the median, and by about 0.3 e at most, in perchlorates, where our DFT code's match a calculation with all the electrons."}, "notes": ["Sites are numbered by element in the order of the structure's list, and are given only where an element's atoms differ by 0.05 e or more.", "A Bader charge is not an oxidation state: in a salt it's usually smaller, and in an alloy it also counts how the atoms share the space.", "Our own script averages the atoms' charges, and gives any maximum of the density on a bond between two like atoms of a non-metal or metalloid to those atoms.", "Electrons between the atoms, as in an electride, count as an atom's unless the density has a maximum there."], "caution": "The crystal's structure or ground state is in some doubt; see the notes after the results.", "values": {"mean_charges_e": {"Ba": 0.47, "Sr": 0.04, "Ca": -1.29}, "charges_of_unlike_sites_e": {"Sr1": 0.2, "Sr2": -0.14, "Sr3": -0.09, "Sr4": 0.15}, "mean_basin_volumes_Å3": {"Ba": 52.0, "Sr": 56.7, "Ca": 79.8}}, "structure": {"cell": {"a": 6.136, "c": 18.44}, "sites": [["Ba", "2g", 0, 0, 0.3285], ["Sr", "1c", 0.5, 0.5, 0], ["Sr", "2e", 0, 0.5, 0.5], ["Sr", "2h", 0.5, 0.5, 0.3273], ["Sr", "4i", 0, 0.5, 0.156], ["Ca", "1a", 0, 0, 0]], "relaxed_in": "r²SCAN", "starting_structure": "a calculated one from the Alexandria database"}, "ground_state": {"method": "r²SCAN", "program": "our DFT code", "energy_above_hull_meV_per_atom": 23, "magnetic_order": "ferromagnetic"}, "notes_on_the_results": {"notes": ["The remaining notes are on the crystal's structure and ground state.", "DFT often gives a metal weak moments that the real one lacks, so this one's may not be real."]}, "run_times": {"this_property": ["Our DFT code, r²SCAN single point with Bader charges, 2 runs (12 atoms, 128 k-points, spin-polarised): 63 s to 6.5 min each on 16 vCPUs (AMD EPYC)."]}}